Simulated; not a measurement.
{"formula": "SrNi5Si3", "space_group": "Cmcm", "property": "relaxed structure and formation energy", "method": {"name": "r²SCAN", "program": "dft", "known_error": "On alloys and other crystals with few anions or none in our tests, it missed measured formation enthalpies by 0.05 eV per atom and volumes by 1.5% on average. Its competing phases and elements may have used any of our builds. Put on one zero, their energies agreed within 0.13 meV per atom in nine of ten, but about one magnetic run in fifty ended in another state."}, "notes": ["A learned potential took the relaxation's first steps, and DFT finished it. No distortion of lower symmetry was looked for, except any that an order of spins or orbitals brings, so the crystal may be unstable against one.", "The hull is built from a list of measured and predicted phases of these elements, in the same method. Most of those were relaxed by a learned potential and then loosely by DFT, which in a few left the potential's cell as it was.", "In our tests the cohesive energies of 22 transition metals missed by 0.4 eV per atom on average, and a compound carries its elements' errors in proportion.", "The states at the Fermi level are averaged over about 0.1 eV.", "A label such as Ni1 counts that element's sites, in the structure's order.", "The formation energy is relative to fcc Sr (ferromagnetic in r²SCAN, unlike the real metal; the moments lower that metal by about 8 meV per Sr atom), ferromagnetic fcc Ni and diamond Si.", "Our list of phases has no other structure of this formula, so none was compared."], "values": {"formation_energy_eV_per_atom": -0.587, "energy_above_hull_meV_per_atom": 0, "cohesive_energy_eV_per_atom": 4.93, "band_gap_eV": 0.0, "states_at_fermi_level_per_eV_per_atom": 0.44, "unenhanced_sommerfeld_coefficient_mJ_per_K2_per_mol_of_atoms": 1.03, "density_g_per_cm3": 6.12, "volume_Å3_per_atom": 14.02, "magnetic_order": "none", "dimensions_of_bonding": 3, "is_polar": false, "nearest_neighbours_Å": {"Ni–Si": 2.23, "Sr–Si": 3.16}, "neighbours": {"Sr": "7 Si (4 at 3.16, 1 at 3.19 and 2 at 3.25 Å), 14 Ni at 3.29 to 3.67 Å and 2 Sr at 3.69 Å", "Ni1": "4 Si at 2.34 Å, 6 Ni (2 at 2.41 and 4 at 2.57 Å) and 2 Sr at 3.51 Å [2 more Si at 3.17 Å]", "Ni2": "4 Si (1 at 2.23, 2 at 2.36 and 1 at 2.41 Å), 5 Ni (1 at 2.41, 2 at 2.67 and 2 at 2.69 Å) and 2 Sr at 3.29 Å", "Ni3": "4 Si (1 at 2.24, 2 at 2.30 and 1 at 2.36 Å), 5 Ni (1 at 2.46, 2 at 2.57 and 2 at 2.67 Å) and 3 Sr (2 at 3.38 and 1 at 3.54 Å)", "Si1": "6 Ni (4 at 2.30 and 2 at 2.41 Å) and 3 Sr (1 at 3.19 and 2 at 3.25 Å) [2 more Ni at 3.17 Å]", "Si2": "7 Ni at 2.23 to 2.36 Å, 1 Si at 2.87 Å and 2 Sr at 3.16 Å"}, "lowest_mixture_of_other_formulas": [{"formula": "SrNi3Si2", "space_group": "P6_3/mmc", "share_of_atoms": 0.667, "formation_energy_eV_per_atom": -0.551, "structure_is_by_analogy": true}, {"formula": "Ni2Si", "space_group": "Pnma", "share_of_atoms": 0.333, "formation_energy_eV_per_atom": -0.529, "structure_is_from": "the Materials Project"}], "energy_above_that_mixture_meV_per_atom": -44}, "structure": {"cell": {"a": 3.685, "b": 11.748, "c": 11.66}, "sites": [["Sr", "4c", 0, 0.1658, 0.25], ["Ni", "4a", 0, 0, 0], ["Ni", "8f", 0, 0.195, 0.5635], ["Ni", "8f", 0, 0.4483, 0.1447], ["Si", "4c", 0, 0.8941, 0.25], ["Si", "8f", 0, 0.383, 0.5355]], "relaxed_in": "r²SCAN", "before_relaxation": {"source": "a calculated one from the Alexandria database", "space_group": "Cmcm", "cell": {"a": 3.714, "b": 11.859, "c": 11.757}, "sites": [["Sr", "4c", 0, 0.1654, 0.25], ["Ni", "4a", 0, 0, 0], ["Ni", "8f", 0, 0.1953, 0.5644], ["Ni", "8f", 0, 0.4483, 0.1446], ["Si", "4c", 0, 0.8939, 0.25], ["Si", "8f", 0, 0.3828, 0.5362]]}}, "notes_on_the_results": {"notes": ["The relaxed crystal is itself among the listed phases, one from Alexandria.", "No lower state came from starting with parallel spins."]}, "run_times": {"relaxation_and_ground_state": ["The learned potential PET-OMat, first guess at the structure, which DFT may not use (18 atoms): 7 s on 4 vCPUs (Intel Xeon).", "r²SCAN single point, 2 runs (18 atoms): 13 s (180 k-points, light settings) and 22 s (48 k-points, spin-polarised) on 4 vCPUs (AMD EPYC).", "r²SCAN single point, 3 runs (18 atoms): from 11 s (324 k-points) to 17 s (180 k-points, spin-polarised, light settings) on 16 vCPUs (AMD EPYC), summing to 43 s.", "r²SCAN relaxation (18 atoms, 180 k-points, 4 steps): 14 s on 16 vCPUs (AMD EPYC).", "r²SCAN single point with band energies (18 atoms, 192 k-points, bands at 147 k-points): 26 s on 16 vCPUs (AMD EPYC).", "Together these used 25 vCPU-minutes."]}}